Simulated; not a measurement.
{"formula": "K4SnSb2F14", "space_group": "P-1", "property": "elastic stiffness", "method": {"name": "r²SCAN, from the stresses under strains of about 1% with the atoms relaxed, at 0 K", "program": "dft", "known_error": "In our tests of r²SCAN on semiconductors and insulators without moments, the bulk modulus was typically 6% from the measured one (167 crystals), and the shear modulus 4%, mostly too high (57)."}, "notes": ["The constants are the independent ones, in Voigt's notation, with x along a and y in the plane of a and b.", "The first three moduli are a polycrystal's, as Hill's means of Reuss's and Voigt's bounds, and they give the sound speeds and the Debye temperature. The hydrostatic bulk modulus is a single crystal's, in the limit of zero pressure. The minimum conductivity is Cahill's estimate of what vibrations alone would carry in the same solid fully disordered, at high temperature, and isn't the crystal's.", "An elastically stable crystal can still have unstable vibrations.", "The values leave out spin–orbit coupling.", "The remaining notes are on the crystal's structure and ground state.", "The gap of a halide in r²SCAN is typically 25 to 35% too narrow, by our tests."], "values": {"bulk_modulus_GPa": 27.7, "shear_modulus_GPa": 13.1, "young_modulus_GPa": 33.9, "poisson_ratio": 0.3, "elastically_stable": true, "elastic_constants_GPa": {"C11": 52.7, "C12": 19.0, "C13": 19.6, "C22": 45.8, "C23": 17.5, "C33": 42.7, "C44": 14.5, "C55": 10.4, "C66": 14.7, "C14": -0.2, "C15": 0.5, "C16": -3.9, "C24": -2.7, "C25": 0.5, "C26": -0.7, "C34": -3.9, "C35": -2.1, "C36": -1.4, "C45": -1.5, "C46": 3.2, "C56": 0.4}, "density_g_per_cm3": 3.82, "hydrostatic_bulk_modulus_GPa": 27.3, "bulk_modulus_bounds_GPa": [27.3, 28.2], "shear_modulus_bounds_GPa": [12.6, 13.6], "universal_anisotropy_index": 0.43, "bulk_over_shear_modulus": 2.12, "young_moduli_along_x_y_z_GPa": [39.2, 35.6, 31.2], "linear_compressibilities_along_x_y_z_per_TPa": [9.08, 12.8, 14.8], "longitudinal_sound_speed_km_per_s": 3.44, "transverse_sound_speed_km_per_s": 1.85, "mean_sound_speed_km_per_s": 2.07, "debye_temperature_K": 243, "minimum_lattice_thermal_conductivity_W_per_m_K": 0.62}, "structure": {"cell": {"a": 6.728, "b": 7.431, "c": 7.586, "alpha": 92.57, "beta": 91.72, "gamma": 115.79}, "sites": [["K", "2i", 0.1481, 0.2665, 0.5855], ["K", "2i", 0.2844, 0.5519, 0.1434], ["Sn", "1a", 0, 0, 0], ["Sb", "2i", 0.3965, 0.8136, 0.6892], ["F", "2i", 0.061, 0.7697, 0.0546], ["F", "2i", 0.0803, 0.623, 0.6716], ["F", "2i", 0.1481, 0.1381, 0.2293], ["F", "2i", 0.2772, 0.9377, 0.4948], ["F", "2i", 0.2803, 0.1272, 0.8801], ["F", "2i", 0.4027, 0.5719, 0.8134], ["F", "2i", 0.4304, 0.662, 0.484]], "relaxed_in": "r²SCAN", "starting_structure": "a measured one from the Crystallography Open Database"}, "ground_state": {"method": "r²SCAN", "program": "dft", "energy_above_hull_meV_per_atom": 0, "magnetic_order": "none"}, "run_times": {"this_property": ["r²SCAN relaxation in a fixed cell for the elastic constants, 13 runs (21 atoms, 60 k-points): from 18 s (4 steps) to 39 s (6 steps) on 16 vCPUs (AMD EPYC), summing to 5.8 min."]}}